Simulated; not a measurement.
{"formula": "CsCuHgF6", "space_group": "Imma", "property": "Bader charges", "method": {"name": "r²SCAN, with Bader's analysis of the density", "program": "our DFT code", "known_error": "In our tests on over 100 crystals, our DFT code's and VASP's mean charges of an element differed by 0.01 e in the median, and by about 0.3 e at most, in perchlorates, where our DFT code's match a calculation with all the electrons."}, "notes": ["A Bader charge is not an oxidation state: in a salt it's usually smaller, and in an alloy it also counts how the atoms share the space.", "Our own script averages the atoms' charges, and gives any maximum of the density on a bond between two like atoms of a non-metal or metalloid to those atoms.", "The values leave out spin–orbit coupling.", "The remaining notes are on the crystal's structure and ground state.", "r²SCAN can choose the wrong magnetic order, or give one to a crystal that really has none."], "caution": "The crystal's structure or ground state is in some doubt; see the notes after the results.", "values": {"mean_charges_e": {"Cs": 0.95, "Cu": 1.76, "Hg": 1.36, "F": -0.68}, "mean_basin_volumes_Å3": {"Cs": 35.9, "Cu": 6.9, "Hg": 18.2, "F": 14.5}}, "structure": {"cell": {"a": 7.475, "b": 7.714, "c": 10.282}, "sites": [["Cs", "4e", 0, 0.25, 0.5997], ["Cu", "4c", 0.25, 0.25, 0.25], ["Hg", "4a", 0, 0, 0], ["F", "4e", 0, 0.25, 0.228], ["F", "4e", 0, 0.25, 0.8967], ["F", "16j", 0.2384, 0.0781, 0.3793]], "relaxed_in": "r²SCAN", "starting_structure": "a calculated one from the Alexandria database"}, "ground_state": {"method": "r²SCAN", "program": "our DFT code", "energy_above_hull_meV_per_atom": 0, "magnetic_order": "antiferromagnetic"}, "notes_on_the_results": {"notes": ["The remaining notes are on the crystal's structure and ground state.", "Without a U, the gap in r²SCAN of a compound with moments on an open d shell can be several times too narrow."]}, "run_times": {"this_property": ["Our DFT code, r²SCAN single point with Bader charges (18 atoms, 5×5×5 k-mesh, spin-polarised): 42 s on 16 vCPUs (Intel Xeon)."]}}